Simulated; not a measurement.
{"formula": "La6Bi5Te", "space_group": "C2/m", "property": "plasma frequency and Fermi velocity", "method": {"name": "r²SCAN+rVV10", "program": "The DFT code and BoltzTraP2 26.3.1", "known_error": "In our tests on 28 metals, its plasma frequencies missed the measured ones by 13% in the median and were mostly too high, most of all in the magnets Fe and FeSn, at 1.7 and 2.6 times the measured."}, "notes": ["BoltzTraP2 interpolated the bands from 150 irreducible k-points. The sums over the Fermi surface are at 300 K, without spin–orbit coupling. The plasma frequency is Drude's, unscreened. All electrons are taken to have one mean free path λ, which isn't calculated. Correlations that make electrons heavier are left out."], "structure": {"cell": {"a": 8.082, "b": 13.997, "c": 8.082, "beta": 109.48}, "sites": [["La", "4i", 0.2484, 0, 0.7515], ["La", "8j", 0.2485, 0.1677, 0.2486], ["Bi", "2a", 0, 0, 0], ["Bi", "4g", 0, 0.334, 0], ["Bi", "4h", 0, 0.1669, 0.5], ["Te", "2d", 0, 0.5, 0.5]], "relaxed_in": "r²SCAN+rVV10", "starting_structure": "a calculated one from the Alexandria database"}, "values": {"plasma_frequency_eV": 2.56, "rms_fermi_velocity_1e5_m_per_s": 6.1, "resistivity_times_mean_free_path_1e-16_ohm_m2": 46.5, "lowest_plasma_frequency_eV": 2.48, "highest_plasma_frequency_eV": 2.66, "resistivity_times_mean_free_path_along_best_axis_1e-16_ohm_m2": 42.6, "resistivity_times_mean_free_path_along_worst_axis_1e-16_ohm_m2": 49.3}, "ground_state": {"method": "r²SCAN+rVV10", "program": "dft", "energy_above_hull_meV_per_atom": 0, "magnetic_order": "none"}, "notes_on_the_results": {"notes": ["The plasma frequency is 2.66 eV at 3° from the normal to the bc plane, 2.54 along b and 2.48 at 3° from c, with a root mean square of 2.56. On their own k-mesh, these sums have 0.24 states per eV and atom at the Fermi level.", "The resistivity times λ is 42.6 × 10⁻¹⁶ Ω m² at 3° from the normal to the bc plane, 48.2 along b and 49.3 at 3° from c, with a harmonic mean of 46.5."]}, "run_times": {"this_property": ["r²SCAN+rVV10 single point with band energies, 3 runs (12 atoms, 96 k-points): from 18 s (bands at 60 k-points) to 69 s (bands at 320 k-points) on 16 vCPUs (AMD EPYC), summing to 1.9 min.", "BoltzTraP2, band interpolation and Boltzmann transport, 2 runs (12 atoms, 4 bands): 4 s (60 irreducible k-points) and 5 s (150 irreducible k-points) on 4 vCPUs (AMD EPYC).", "Together these used 32 vCPU-minutes."]}}